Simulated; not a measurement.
{"series": "Loss of a proton from Sn(II) with 1 × citrate, at a net charge of q", "what_changes": "the net charge q, by protons", "about": "These values are gathered from the members' own records, and the series may have further members that aren't given here. A pair of members is compared in the methods that have both. The methods disagree on it if two put it in opposite orders, each by more than any stated margin, and it's otherwise too close to tell if one is within that margin. Signs are counted likewise. A percentage is null where the mean size is within the margin. Agreement between methods doesn't show that they're right.", "quantities": [{"quantity": "pKa, with 12 outer waters", "methods_and_checks": ["Single points in def2-TZVPD and SMD water, with any CCSD(T) in a local approximation (DLPNO) and near its basis limit, on B3LYP-D4's structures and vibrations of the lowest forms that a learned potential proposed, at 25 °C. Any CCSD(T) has ωB97M-V's outer waters. All methods share their arrangements, which scatter by about 6 kJ/mol a solute, so small differences between members may be chance. Against 183 pKa values of complexes and oxoacids that were measured, or follow from measured constants, ωB97M-V's values with 12 outer waters were 1.6 powers of ten off on average (26% of their mean size), with a mean error of −0.3. The other methods' average misses were: PBE0-D3(BJ) 2.2, r²SCAN-D4 2.6, CCSD(T) 2.1 (on 81). Between like-charged cases that differ only in the ion or the ligand, the 1548 changes were off by 55% of their measured mean size, and 90% of the 1221 of a power of ten or more had the right sign. Within one oxidation state, the 563 changes were off by 80% of their measured mean size, and 85% of the 362 of a power of ten or more had the right sign. The check of ωB97M-V, whose marks were 2 powers of ten, 50% and 85%, was missed. "], "members": [{"member": "q = 0", "note": "[Sn(C₆H₆O₇)(H₂O)₂] ⇌ [Sn(C₆H₅O₇)(H₂O)]⁻ + H₂O + H⁺.", "ωB97M-V": 2.8, "PBE0-D3(BJ)": 1.4, "r²SCAN-D4": 1.4}, {"member": "q = −1", "note": "[Sn(C₆H₅O₇)(H₂O)]⁻ ⇌ [Sn(C₆H₄O₇)(H₂O)]²⁻ + H⁺.", "ωB97M-V": 2.2, "PBE0-D3(BJ)": 2.5, "r²SCAN-D4": 1.7, "CCSD(T)": 3.4}], "agreement": {"margin": 0.5, "all methods": {"on_each_member's_sign": {"agree": 2, "disagree": 0}, "on_each_pair's_order": {"agree": 0, "disagree": 1}}, "PBE0-D3(BJ) against ωB97M-V": {"on_each_member's_sign": {"agree": 2, "disagree": 0}, "on_each_pair's_order": {"agree": 0, "disagree": 1}, "mean_difference": -0.55, "mean_absolute_difference_as_percent_of_the_mean_size": 34.0, "mean_absolute_difference_in_changes_between_members_as_percent_of_their_mean_size": 283.3}, "r²SCAN-D4 against ωB97M-V": {"on_each_member's_sign": {"agree": 2, "disagree": 0}, "on_each_pair's_order": {"agree": 0, "disagree": 0, "too_close_to_tell": 1}, "mean_difference": -0.95, "mean_absolute_difference_as_percent_of_the_mean_size": 38.0, "mean_absolute_difference_in_changes_between_members_as_percent_of_their_mean_size": 150.0}}}, {"quantity": "pKa, with no outer waters", "methods_and_checks": ["Single points in def2-TZVPD and SMD water, with any CCSD(T) in a local approximation (DLPNO) and near its basis limit, on B3LYP-D4's structures and vibrations of the lowest forms that a learned potential proposed, at 25 °C. Each species' form was chosen by ωB97M-V, allowing for outer waters, and so needn't be its lowest without them, or in another method. Against 184 pKa values of complexes and oxoacids that were measured, or follow from measured constants, ωB97M-V's values with no outer waters were 3.7 powers of ten off on average (61% of their mean size), with a mean error of −1.6. The other methods' average misses were: PBE0-D3(BJ) 3.7, r²SCAN-D4 3.6, LC-ωPBE-D3(BJ) 3.8, CCSD(T) 4.3 (on 98). Between like-charged cases that differ only in the ion or the ligand, the 1583 changes were off by 91% of their measured mean size, and 87% of the 1256 of a power of ten or more had the right sign. Within one oxidation state, the 564 changes were off by 118% of their measured mean size, and 85% of the 363 of a power of ten or more had the right sign. The check of ωB97M-V, whose marks were 2 powers of ten, 50% and 85%, was missed. "], "members": [{"member": "q = 0", "note": "[Sn(C₆H₆O₇)(H₂O)] ⇌ [Sn(C₆H₅O₇)(H₂O)]⁻ + H⁺.", "ωB97M-V": -0.4, "PBE0-D3(BJ)": 1.4, "r²SCAN-D4": 0.1, "LC-ωPBE-D3(BJ)": 1.7, "CCSD(T)": 1.0}, {"member": "q = −1", "note": "[Sn(C₆H₅O₇)(H₂O)]⁻ ⇌ [Sn(C₆H₄O₇)(H₂O)]²⁻ + H⁺.", "ωB97M-V": 6.3, "PBE0-D3(BJ)": 10.1, "r²SCAN-D4": 8.4, "LC-ωPBE-D3(BJ)": 9.6, "CCSD(T)": 9.2}], "agreement": {"margin": 0.5, "all methods": {"on_each_member's_sign": {"agree": 1, "disagree": 0, "too_close_to_tell": 1}, "on_each_pair's_order": {"agree": 1, "disagree": 0}}, "PBE0-D3(BJ) against ωB97M-V": {"on_each_member's_sign": {"agree": 1, "disagree": 0, "too_close_to_tell": 1}, "on_each_pair's_order": {"agree": 1, "disagree": 0}, "mean_difference": 2.8, "mean_absolute_difference_as_percent_of_the_mean_size": 83.6, "mean_absolute_difference_in_changes_between_members_as_percent_of_their_mean_size": 29.9}, "r²SCAN-D4 against ωB97M-V": {"on_each_member's_sign": {"agree": 1, "disagree": 0, "too_close_to_tell": 1}, "on_each_pair's_order": {"agree": 1, "disagree": 0}, "mean_difference": 1.3, "mean_absolute_difference_as_percent_of_the_mean_size": 38.8, "mean_absolute_difference_in_changes_between_members_as_percent_of_their_mean_size": 23.9}, "LC-ωPBE-D3(BJ) against ωB97M-V": {"on_each_member's_sign": {"agree": 1, "disagree": 0, "too_close_to_tell": 1}, "on_each_pair's_order": {"agree": 1, "disagree": 0}, "mean_difference": 2.7, "mean_absolute_difference_as_percent_of_the_mean_size": 80.6, "mean_absolute_difference_in_changes_between_members_as_percent_of_their_mean_size": 17.9}, "CCSD(T) against ωB97M-V": {"on_each_member's_sign": {"agree": 1, "disagree": 0, "too_close_to_tell": 1}, "on_each_pair's_order": {"agree": 1, "disagree": 0}, "mean_difference": 2.15, "mean_absolute_difference_as_percent_of_the_mean_size": 64.2, "mean_absolute_difference_in_changes_between_members_as_percent_of_their_mean_size": 22.4}}}]}